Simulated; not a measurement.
{"property": "XPS core-level shifts at a defect", "host": "monoclinic ZrO₂", "formula": "ZrO2", "space_group": "P2_1/c", "defect": "Sc on a site of Zr next to Si on a site of Zr", "symbol": "Sc_Zr–Si_Zr(-1)", "charge": -1, "series": ["Core-level shifts of Sc in monoclinic ZrO₂", "Core-level shifts of Si in monoclinic ZrO₂", "Core-level shifts of the host's atoms around a guest on a site of Zr next to Si on a site of Zr in monoclinic ZrO₂"], "method": "Every value is calculated by DFT, and not measured, in the plane-wave PAW program VASP 6.6.1. The cell has 144 sites, on a lattice from r²SCAN in our DFT code, with one mean-value k-point, a cutoff of 410 eV and the PAW files O, Sc_sv, Si_GW and Zr_sv. The start is the lowest state of this charge in an earlier search of many sites, shapes and spins, in r²SCAN and HSE06. Its relaxation is in the meta-GGA r²SCAN, as a closed shell. That state's bonds, charges and core levels are used to choose at most three atoms, within 5.5 Å of the defect. On that structure, r²SCAN, the screened hybrid HSE06 and the GGA PBEsol give each one's binding energy as the difference of two total energies (ΔSCF), without and with a whole core hole. Its electron leaves the cell, the valence electrons relax, and the atoms and the other core electrons are held. The hole has no spin, and there is no spin–orbit coupling. Such an energy holds a constant of the PAW file, so only its shift is given, from a reference in the same supercell. Our own code aligns each cell with the perfect one by its far atoms' core levels, and takes out the potential of a charged defect's images, as Kumagai and Oba's point charges (Phys. Rev. B 89, 195205) in the crystal's calculated static permittivity. Bader charges are from critic2, with the smooth valence density summed in the whole density's basins, so they can differ from all-electron ones. The warm-ups start from neutral atoms' density, which in a charged cell draws a harmless warning from VASP's mixer (BRMIX).", "definitions": "A positive shift is to a higher binding energy. It's that between two peaks of one sample, with one Fermi level, in the limit of few defects. A defect that moves the Fermi level also moves all the peaks together, which isn't counted. A charged defect's own potential is counted, with no screening by free carriers or by a nearby defect of the other sign. The initial-state part is from the Kohn–Sham core level in the ground state, and the screening part is the rest, which is negative where the electrons screen the hole better than at the reference. The final state is the one that an SCF with a closed shell reached, and there are no satellites, widths or intensities. Few atoms lie beside a dilute defect, so a shift doesn't show that its peak could be seen. A small v is a vacancy.", "lab_check": "This method missed its lab check, whose mark was a mean miss of 25%. On 36 shifts of a host's atom with one or two known bonds changed, r²SCAN's mean miss was 0.63 eV, or 56% of the measured shifts' mean size (59% in HSE06 and 52% in PBEsol). Of the 34 that were measured at 0.3 eV or more, it gave 33 the right sign and 1 almost no shift, but it gave the smaller shift of Si–H in silicon the wrong sign. All are lines of O, C, Si, Ge or As, so no metal's line was checked, and none was measured at a lone defect in a bulk crystal. They are of the same bond at a surface, at an interface or in a film, where its strain, screening and charge differ. Our shift was too large in 13 of the 14 where our defect was charged (mostly O–H), and too small in 15 of the 22 where it was neutral. On 6 shifts between two forms of a guest, mostly in heavily doped or implanted samples, r²SCAN's mean miss was 2.55 eV (89%), with every sign right. Most of that miss is from two shifts in SiO₂ between forms of opposite charge, which it made about 2.5 times too large.", "known_error": "In our tests in r²SCAN, a cell about twice as large moved 35 shifts at 16 charged defects by a mean 0.02 eV (1.5% of their mean size) and at most 0.08, and 12 shifts at 6 neutral ones by a mean 0.04 eV (6%) and at most 0.15, at a deep defect in silicon. A cutoff of 600 eV with harder PAW files for the light elements moved 20 shifts by a mean 0.01 eV (0.7%). Like atoms' core levels in the perfect cells differ by up to 0.04 eV, and mostly by under 0.01, so a shift of under 0.1 eV means little. Searching 61 defects again, with three times the random moves, found a lower state at 7 of their 183 stable charges (4%).", "notes": ["In our tests on a few gas molecules, the frozen core of this PAW file for Si made Si 2p shifts about 10% larger than all-electron ΔSCF's in PySCF with bonds to F or Cl, and about 20% with bonds to O."], "lines": [{"line": "Sc 2p", "atom": "Sc1", "which": "the defect's own Sc", "neighbours_in_r²SCAN": "7 O at 2.06 to 2.33 Å", "Bader_charge_in_r²SCAN_e": 2.09, "against": "the line of Sc_Zr(-1) in the same crystal", "shift_eV": {"r²SCAN": -0.01, "HSE06": 0.0, "PBEsol": -0.02}, "agreement_between_methods": "The three methods agree that it's within 0.1 eV of zero. They span 0.02 eV.", "parts_in_r²SCAN_eV": {"initial_state": -0.03, "screening": 0.02}, "alignment_and_images_included_in_r²SCAN_eV": -0.06, "reference_sites_in_r²SCAN": [{"neighbours": "7 O at 2.07 to 2.33 Å", "Bader_charge_e": 2.11}]}, {"line": "Si 2p", "atom": "Si2", "which": "the defect's own Si", "neighbours_in_r²SCAN": "4 O at 1.64 to 1.72 Å", "Bader_charge_in_r²SCAN_e": 3.15, "against": "the line of Si_Zr(0) in the same crystal", "shift_eV": {"r²SCAN": -0.33, "HSE06": -0.35, "PBEsol": -0.31}, "agreement_between_methods": "The three methods agree on the sign. They span 0.04 eV, or 12% of their mean size.", "parts_in_r²SCAN_eV": {"initial_state": -0.34, "screening": 0.01}, "alignment_and_images_included_in_r²SCAN_eV": -0.22, "reference_sites_in_r²SCAN": [{"neighbours": "4 O at 1.64 to 1.71 Å", "Bader_charge_e": 3.15}]}, {"line": "O 1s", "atom": "O4", "which": "the O whose bonds the defect changes most, or one of several such, which is on or near a site of its own, 1.7 Å from the nearest part of the defect", "neighbours_in_r²SCAN": "1 Si at 1.65 Å, 1 Zr at 2.22 Å and 1 Sc at 2.31 Å", "Bader_charge_in_r²SCAN_e": -1.5, "against": "the line of O on the same kind of site in the perfect crystal", "shift_eV": {"r²SCAN": 0.49, "HSE06": 0.47, "PBEsol": 0.42}, "shift_from_the_mean_line_of_all_its_sites_eV": {"r²SCAN": 0.26, "HSE06": 0.22, "PBEsol": 0.2}, "agreement_between_methods": "The three methods agree on the sign. They span 0.07 eV, or 15% of their mean size.", "parts_in_r²SCAN_eV": {"initial_state": 0.09, "screening": 0.4}, "alignment_and_images_included_in_r²SCAN_eV": -0.29, "reference_sites_in_r²SCAN": [{"share": 0.5, "neighbours": "4 Zr at 2.15 to 2.27 Å", "Bader_charge_e": -1.36, "shift_from_the_mean_eV": 0.22}, {"is_this_atom's": true, "share": 0.5, "neighbours": "3 Zr at 2.05 to 2.16 Å", "Bader_charge_e": -1.3, "shift_from_the_mean_eV": -0.22}]}], "structure_in_r²SCAN": {"shape": "One Sc lies on a 7-fold site of Zr, with 7 O at 2.06 to 2.33 Å. One Si lies 0.78 Å from a 7-fold site of Zr, with 4 O at 1.64 to 1.72 Å. Those two atoms are 2.89 Å apart.", "largest_force_eV_per_Å": 0.04, "triplet_above_the_closed_shell_at_this_structure_and_k_point_eV": 4.27, "nearest_and_most_shifted_atoms": {"columns": "atom, x, y and z (Å from the defect's middle), Bader charge (e), and initial-state shift (eV; O 1s, Sc 2p, Si 2p and Zr 3d) from its own site in the perfect crystal, or for one of the defect's own atoms from its reference", "rows": ["Sc1 1.021 -0.427 0.932 +2.09 -0.03", "Si2 -1.020 0.427 -0.932 +3.15 -0.34", "O3 -0.412 1.489 -2.027 -1.50 +0.32", "O4 -0.066 -0.918 -1.041 -1.50 +0.09", "O5 -0.525 0.907 0.570 -1.47 +0.12", "O6 -2.628 0.939 -0.592 -1.51 +0.25", "O7 -0.254 -1.901 1.598 -1.31 -0.41", "O8 2.437 -1.529 -0.177 -1.36 -0.16", "O9 1.652 1.079 2.300 -1.35 -0.33", "O10 2.131 -1.497 2.513 -1.36 -0.29", "O11 2.082 1.177 -0.386 -1.35 -0.25", "O12 -2.745 -1.686 -0.060 -1.30 -0.59", "O13 -2.784 1.222 -3.221 -1.30 -0.70", "Zr14 -1.931 2.246 1.306 +2.65 -0.05", "O15 -2.279 -1.525 -2.878 -1.30 -0.75", "Zr16 0.512 -2.581 3.461 +2.65 -0.21", "Zr17 -1.942 -3.039 1.272 +2.64 -0.38", "Zr18 -3.326 -0.417 -4.389 +2.65 -0.36", "O19 -4.631 -1.845 -3.651 -1.30 -0.34", "O20 -3.106 -4.156 -0.397 -1.35 -0.34"]}, "references": {"Sc_Zr(-1)": "One Sc lies on a 7-fold site of Zr, with 7 O at 2.07 to 2.33 Å.", "Si_Zr(0)": "One Si lies 0.75 Å from a 7-fold site of Zr, with 4 O at 1.64 to 1.71 Å."}, "primitive_cell_Å": ["5.1534 0.0000 -0.0098", "0.0000 5.2249 0.0000", "-0.8617 0.0000 5.2606"], "supercell_matrix": [[-1, -2, -1], [1, -2, 1], [-2, 1, 1]], "nearest_image_Å": 12.5}, "run_times": ["r²SCAN relaxation in VASP, with core levels and a triplet's single point, 3 runs (144 atoms): 731 to 1,178 s each on 16 vCPUs (AMD EPYC, Intel Xeon).", "r²SCAN relaxation of the perfect cell in VASP, with core levels and Bader charges (144 atoms): 405 s on 16 vCPUs (AMD EPYC).", "r²SCAN single point in VASP, and its Bader charges in critic2, 4 runs (144 atoms): 242 to 312 s each on 16 vCPUs (AMD EPYC, Intel Xeon).", "r²SCAN single points without a core hole and with each, in VASP, from a semilocal warm-up, 4 runs (144 atoms): 296 to 767 s each on 16 vCPUs (AMD EPYC).", "HSE06 single point without a core hole, in VASP, from a semilocal warm-up, 4 runs (144 atoms): 1,082 to 1,444 s each on 16 vCPUs (AMD EPYC, Intel Xeon).", "HSE06 single point with a core hole, in VASP, from a semilocal warm-up, 7 runs (144 atoms): 1,019 to 1,342 s each on 16 vCPUs (AMD EPYC, Intel Xeon).", "PBEsol single points without a core hole and with each, in VASP, from a semilocal warm-up, 4 runs (144 atoms): 230 to 676 s each on 16 vCPUs (AMD EPYC, Intel Xeon).", "PBEsol single point without a core hole, in VASP, from a semilocal warm-up (144 atoms): 140 s on 16 vCPUs (AMD EPYC)."]}